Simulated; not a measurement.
{"formula": "CaEu2NbO6", "space_group": "P2_1/c", "property": "relaxed structure and formation energy", "method": {"name": "r²SCAN", "program": "dft", "known_error": "On oxides and halides in our tests, it missed measured formation enthalpies by 0.07 eV per atom and volumes by 1% on average. Its competing phases and elements may have used any of our builds. Put on one zero, their energies agreed within 0.13 meV per atom in nine of ten, but about one magnetic run in fifty ended in another state."}, "notes": ["A learned potential took the relaxation's first steps, and DFT finished it. No distortion of lower symmetry was looked for, except any that an order of spins or orbitals brings, so the crystal may be unstable against one.", "The hull is built from a list of measured and predicted phases of these elements, in the same method. Most of those were relaxed by a learned potential and then loosely by DFT, which in a few left the potential's cell as it was.", "In our tests the cohesive energies of 22 transition metals missed by 0.4 eV per atom on average, and a compound carries its elements' errors in proportion.", "A label such as O1 counts that element's sites, in the structure's order.", "Our list of phases has no other structure of this formula, so none was compared.", "r²SCAN can make the volume of a compound of divalent Eu 5% too small. It also binds trivalent Eu too weakly, by about 0.6 eV for each Eu atom beyond its usual error, in our test against measurement.", "r²SCAN can choose the wrong magnetic order in a metal."], "caution": "Some of these results are doubtful; see the notes after them.", "values": {"formation_energy_eV_per_atom": -3.273, "energy_above_hull_meV_per_atom": 0, "cohesive_energy_eV_per_atom": 6.27, "band_gap_eV": 0.0, "states_at_fermi_level_per_eV_per_atom": 1.04, "unenhanced_sommerfeld_coefficient_mJ_per_K2_per_mol_of_atoms": 2.45, "density_g_per_cm3": 6.49, "volume_Å3_per_atom": 13.64, "magnetic_order": "antiferromagnetic", "kind_of_order_is_decided_in_this_method": false, "net_moment_μB_per_formula_unit": 0.0, "dimensions_of_bonding": 3, "is_polar": false, "nearest_neighbours_Å": {"Nb–O": 1.99, "Ca–O": 2.29, "Eu–O": 2.35}, "neighbours": {"Ca": "6 O (2 at 2.29, 2 at 2.31 and 2 at 2.32 Å) [CaO₆ octahedron, angles 85 to 95°]", "Eu": "8 O at 2.35 to 2.99 Å [1 more O at 3.46 Å]", "Nb": "6 O (2 at 1.99, 2 at 2.00 and 2 at 2.01 Å) [NbO₆ octahedron]", "O1": "1 Nb at 1.99 Å, 1 Ca at 2.29 Å and 3 Eu (1 at 2.39, 1 at 2.75 and 1 at 2.82 Å)", "O2": "1 Nb at 2.01 Å, 1 Ca at 2.32 Å and 3 Eu (1 at 2.40, 1 at 2.66 and 1 at 2.99 Å)", "O3": "1 Nb at 2.00 Å, 1 Ca at 2.31 Å and 2 Eu at 2.35 and 2.45 Å"}, "shortest_distances_of_other_pairs_Å": {"Ca–Eu": 3.3, "Eu–Nb": 3.35, "Eu–Eu": 3.99}, "lowest_mixture_of_other_formulas": [{"formula": "Eu3NbO6", "space_group": "P2_1/c", "share_of_atoms": 0.5, "formation_energy_eV_per_atom": -3.247, "structure_is_from": "the Materials Project"}, {"formula": "Ca4Nb2O9", "space_group": "P2_1/c", "share_of_atoms": 0.25, "formation_energy_eV_per_atom": -3.243, "structure_is_from": "the Materials Project"}, {"formula": "Eu3NbO7", "space_group": "Cmcm", "share_of_atoms": 0.183, "formation_energy_eV_per_atom": -3.18, "structure_is_from": "the Materials Project"}, {"formula": "CaO", "space_group": "Fm-3m", "share_of_atoms": 0.067, "formation_energy_eV_per_atom": -3.219, "structure_is_from": "the Materials Project"}], "energy_above_that_mixture_meV_per_atom": -42}, "structure": {"cell": {"a": 5.656, "b": 5.922, "c": 9.89, "beta": 124.55}, "sites": [["Ca", "2a", 0, 0, 0], ["Eu", "4e", 0.2316, 0.0566, 0.7455], ["Nb", "2d", 0.5, 0, 0.5], ["O", "4e", 0.1607, 0.1777, 0.4487], ["O", "4e", 0.26, 0.7183, 0.4327], ["O", "4e", 0.3836, 0.0504, 0.2697]], "relaxed_in": "r²SCAN", "before_relaxation": {"source": "a guess, made by putting other elements into another crystal's structure, and relaxing or resizing it with learned potentials", "space_group": "P2_1/c", "cell": {"a": 5.675, "b": 5.927, "c": 9.962, "beta": 124.7}, "sites": [["Ca", "2a", 0, 0, 0], ["Eu", "4e", 0.2295, 0.0585, 0.7469], ["Nb", "2d", 0.5, 0, 0.5], ["O", "4e", 0.1566, 0.1818, 0.4434], ["O", "4e", 0.2548, 0.7174, 0.4303], ["O", "4e", 0.3892, 0.0501, 0.2697]]}}, "notes_on_the_results": {"notes": ["The states at the Fermi level are averaged over about 0.1 eV. Its bands overlap so little that this average may be what gives it most of them, so they and the Sommerfeld coefficient are only rough.", "Through its 6 O, Ca shares faces with 2 Eu, edges with 4 Eu, and corners with 2 Eu and 6 Nb. Through its 8 O, Eu shares faces with 1 Ca and 1 Nb, edges with 2 Ca, 4 Eu and 2 Nb, and corners with 1 Ca, 6 Eu and 1 Nb. Through its 6 O, Nb shares faces with 2 Eu, edges with 4 Eu, and corners with 6 Ca and 2 Eu.", "The formation energy is relative to fcc Ca, distorted bcc Eu (antiferromagnetic in r²SCAN), bcc Nb and O₂ molecules.", "The relaxed crystal is itself among the listed phases, one built by analogy with a form of Sr₂ScNbO₆.", "Its Eu has a moment of about 6 μB, which marks it as trivalent, or nearly so. The real trivalent ion has no moment in its ground state, since its orbital moment, which is left out here, cancels its spin. r²SCAN also puts its one empty majority-spin 4f level at or just above the Fermi level, which closes any real gap or makes it far too narrow.", "The magnetic order is undecided, since the lowest states are too close to rank with confidence.", "Any gap is under 0.05 eV, as the valence and conduction bands touch or nearly do. r²SCAN puts europium's filled 4f states too high, which often closes a gap. In that functional the crystal's electrons nearly fill whole bands, so the real one may well be a semiconductor."]}, "run_times": {"relaxation_and_ground_state": ["The learned potential PET-OMat, first guess at the structure, which DFT may not use (20 atoms): 12 s on 4 vCPUs (AMD EPYC).", "r²SCAN single point (20 atoms, 36 k-points, spin-polarised): 60 s on 4 vCPUs (Intel Xeon).", "r²SCAN single point, 18 runs (spin-polarised): from 14 s (20 atoms, 72 k-points, light settings) to 2.2 min (20 atoms, 336 k-points) on 16 vCPUs, summing to 12 min.", "r²SCAN relaxation, 2 runs (20 atoms, 150 k-points, spin-polarised): 65 s (5 steps) and 2.4 min (6 steps) on 16 vCPUs (Intel Xeon).", "r²SCAN single point with band energies (20 atoms, 336 k-points, bands at 256 k-points, spin-polarised): 2.5 min on 16 vCPUs (Intel Xeon).", "Together these used 4.8 vCPU-hours."]}}